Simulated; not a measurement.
{"formula": "KTlReCl6", "space_group": "P-31c", "property": "Bader charges", "method": {"name": "r²SCAN+rVV10, with Bader's analysis of the density", "program": "our DFT code", "known_error": "In our tests on over 100 crystals, our DFT code's and VASP's mean charges of an element differed by 0.01 e in the median, and by about 0.3 e at most, in perchlorates, where our DFT code's match a calculation with all the electrons."}, "notes": ["A Bader charge is not an oxidation state: in a salt it's usually smaller, and in an alloy it also counts how the atoms share the space.", "Our own script averages the atoms' charges, and gives any maximum of the density on a bond between two like atoms of a non-metal or metalloid to those atoms.", "The values leave out spin–orbit coupling.", "The remaining notes are on the crystal's structure and ground state.", "Without a U, the gap in r²SCAN+rVV10 of a compound with moments on an open d shell can be several times too narrow.", "With spin–orbit coupling a gap in r²SCAN+rVV10 is usually too narrow, so it needn't be nearer the real one than the gap without.", "The magnetic orders were compared without spin–orbit coupling, which is strong on Re, and can change which is lowest.", "r²SCAN+rVV10 can choose the wrong magnetic order, or give one to a crystal that really has none."], "values": {"mean_charges_e": {"K": 0.87, "Tl": 0.79, "Re": 1.84, "Cl": -0.58}, "mean_basin_volumes_Å3": {"K": 22.1, "Tl": 33.2, "Re": 13.4, "Cl": 32.2}}, "structure": {"cell": {"a": 7.453, "c": 11.207}, "sites": [["K", "2c", "1/3", "2/3", 0.25], ["Tl", "2b", 0, 0, 0], ["Re", "2d", "2/3", "1/3", 0.25], ["Cl", "12i", 0.0738, 0.4083, 0.6281]], "relaxed_in": "r²SCAN+rVV10", "starting_structure": "a calculated one from the Alexandria database"}, "ground_state": {"method": "r²SCAN+rVV10", "program": "our DFT code", "energy_above_hull_meV_per_atom": 91, "magnetic_order": "antiferromagnetic"}, "notes_on_the_results": {"notes": ["The basins leave out 3% of the cell, where the density is under 0.001 electrons per bohr³."]}, "run_times": {"this_property": ["Our DFT code, r²SCAN+rVV10 single point with Bader charges (18 atoms, 81 k-points, spin-polarised): 80 s on 16 vCPUs (Intel Xeon)."]}}